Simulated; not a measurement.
{"subject": "A step of wet etching: the Ge–H bond of Ge(GeH₃)F₂–H, attacked in water by HO₂⁻, as an oxidant, with 3 further water molecules", "context": "The cluster is a free molecule that stands for one site of germanium, with no lattice to hold it. The etchant is met in the SC-1 clean. Clusters and etchants are crossed systematically, so this needn't be a workable etch, and one step's rate isn't a film's etch rate.", "cluster_smiles": "[F][Ge:1]([F])([GeH3])[H:2]", "etchant_smiles": "[O-:3][OH:4]", "numbered_atoms": "1 is the centre, 2 leaves it, and 3 or an atom like it attacks, and parts from 4. Protons on N, O, S and halogens are free to move, so the names are of the starting forms.", "total_charge": -1, "method": {"search": "A learned potential (OrbMol-v2), with a correction for the solvent that we fitted to DFT, searched at random for the complexes, intermediates and saddles, with protons passing directly or by way of the other molecules. It kept only paths on which the named etchant breaks the named bond, though a water may bind the centre too, and which leave the cluster's other bonds whole. So an attack by another of the molecules, on another bond or on a capping group may be faster. Most of that search ran on a quicker network that we taught to copy the potential, which then refined the lowest. All structures are closed shells, so no path by way of radicals, or of the solid's own electrons and holes, was searched.", "structures_and_vibrations": "B3LYP-D4 in PySCF, in a C-PCM continuum of water with SMD's radii (but at least 2 Å for metals), then converged the lowest candidates, followed each saddle downhill to both its ends by relaxations in short steps, and gave the vibrations, by differences of its forces. Its basis is def2-SVP on H to F, and def2-TZVP on heavier atoms without the main groups' f functions, with diffuse functions on N, chalcogens and halogens. Every structure, vibration and energy here is from DFT or beyond. ", "energies": "Final energies are single points by PySCF, in the def2-TZVPD basis with density fitting, in SMD's continuum of water at 25 °C, with SMD18's radii for Br and I and at least 2 Å for each metal. Elements past Kr have def2's scalar-relativistic core potentials, and there is no other relativity, no spin–orbit coupling and no counterpoise correction. The second continuum is C-PCM, with 1.2 times the van der Waals radii (1.32 Å for H, and at least 2.4 Å for metals) and no surface tensions. The values in a vacuum are on the same structures. There most ions with two or more negative charges don't bind their last electrons, which only the basis holds in. CCSD(T) is a composite estimate of its basis limit in a vacuum, with ωB97M-V's solvation energy added: Hartree–Fock in quadruple zeta, MP2's correlation extrapolated from triple and quadruple zeta (both by PySCF), and Psi4's DLPNO-CCSD(T) less its local MP2 in triple zeta, with its normal cut-offs, but for a tight one on pairs and looser ones on triples. The bases are jun-cc-pV(n+d)Z for H, B to F and Al to Cl, cc-pwCVnZ for the d block, and aug-cc-pwCVnZ less its highest diffuse shell for the heavier p block, with core potentials from Cu on. The d block's outer cores and the heavier p block's d shells are correlated, and other cores are frozen. On 14 small reactions of ours, the local approximation was 0.014 eV (0.6% of their mean size) from canonical CCSD(T) on average, and at most 0.04 eV (3%), and bound every complex a little too weakly.", "charges_and_bond_orders": "Charges, Wiberg's bond orders (both in intrinsic atomic orbitals) and frontier levels are ωB97M-V's in SMD. Atoms are numbered by their lines in that point's own structure, and angles are in degrees.", "free_energies": "A free energy adds to each method's energy the zero-point and thermal terms of a rigid rotor and harmonic oscillator, with Grimme's free-rotor entropy for soft modes, at 1 mol/L. Each state is the lowest arrangement that was found for it, with no symmetry number or entropy of conformers, so values are for one bond. Changes of conformer and of hydrogen bonds, the moves of protons away from an intermediate's centre or within the reactants' and products' complexes, and a metal's uptake of water are all taken to be fast.", "barriers_and_rates": "The barrier is the largest rise in free energy along the path, from the separate reactants, their complex, or any intermediate that is reached before that rise's top. B3LYP-D4, with estimated thermal terms, judges which minima off the path are so reached. But where such a minimum seemed deep enough to raise the barrier, and its way in lay within about 30 kJ/mol of that top, ωB97M-V at 25 °C settles it for all methods. Every method's barrier is along the path that is lowest by ωB97M-V, which needn't be its own lowest. Rates are Eyring's, with no tunnelling or recrossing. The continuum is that of pure water at 25 °C at every temperature, which is a rough stand-in for a hot or concentrated bath, and its own entropy is counted in the energy. Bringing molecules together costs a gas's entropy here, so a barrier from the separate reactants probably grows too fast with temperature, by roughly 15 kJ/mol in 100 K, and these rates give no reliable activation energy."}, "known_errors": "These calculations missed their check against measurements, in every method. On 31 measured rates of molecules in water, ωB97M-V's barriers are 13 kJ/mol (17%) off on average, which is over a hundredfold in rate. It orders 49 of 53 clearly different pairs of molecules' rates rightly, but its differences are about as far off as the measured ones are large. Against 19 etch rates of Si, Ge and their compounds, each taken as one site's barrier, it's 27 kJ/mol (30%) off, and orders only 16 of 21 clear pairs rightly, so it doesn't predict selectivities. Its 22 activation energies are 30 kJ/mol (51%) too low on average. No molecule tested an oxidation, fluoride's attack on Si, or any bond of Si or Ge but Si–O, and nothing tested HfO₂, ZrO₂, a low-k film or any III–V compound but AlN. For bonds of Ge, ωB97M-V rightly makes SiGe slower than Si in TMAH, but with a barrier 40 kJ/mol (46%) too high. That of Ge in H₂O₂ is 57 (83%) too high, which wrongly makes it slower than Si there, though it really etches far faster. In our oxidations by peroxides, ωB97M-V is on average 14 kJ/mol (about 12% of the barrier) above CCSD(T) at 100 highest saddles whose O–O is over 1.7 Å, by up to 49, but on average level with it at 292 shorter ones. So a barrier with a long O–O is probably too high, and its choice between two mechanisms with unlike O–O lengths is unreliable. The products' complex is the lowest oxidised form that was found, which may lie further steps beyond the last saddle. In our own tests, three new searches in place of the one, with an earlier and less thorough way of following them up, moved 102 barriers by 4 kJ/mol (6%) on average, 13 of them by over 10, and by at most 26. Converging and vibrating the structures again in a triple-zeta basis on every atom moved 21 smaller cases' barriers by 1.2 kJ/mol (1.4%) on average, and by at most 4. The forces leave out the grid's response. Adding it, on a finer grid, moved 34 structures' free energies by 0.3 kJ/mol on average (0.4% of a typical barrier), and by at most 3.", "separate_reactants": {"about": "The zero of every level is the cluster alone at 1 mol/L, and the etchant together with its waters at 1 mol/L, each in the continuum. The etchant's waters are arranged as in a further search, for forms with fewer hydrogen bonds, whose softer vibrations lower the free energy. ", "cluster": {"centre": "Ge2", "centre's_charge": 1.17, "centre's_neighbours": [{"atoms": "Ge2–H5", "group": "H, which leaves", "length_ang": 1.536, "bond_order": 0.91, "charge": -0.09}, {"atoms": "Ge2–F1", "group": "F", "length_ang": 1.795, "bond_order": 0.61, "charge": -0.6, "hydrogen_bonds_accepted": 0, "angle_from_the_leaving_atom": 104}, {"atoms": "Ge2–F3", "group": "F", "length_ang": 1.794, "bond_order": 0.61, "charge": -0.6, "hydrogen_bonds_accepted": 0, "angle_from_the_leaving_atom": 104}, {"atoms": "Ge2–Ge4", "group": "GeH₃", "length_ang": 2.443, "bond_order": 0.94, "charge": 0.31, "angle_from_the_leaving_atom": 128}], "highest_filled_eV": -10.334, "lowest_empty_eV": 1.119}, "etchant_with_its_waters": {"molecules": "HO₂⁻ + 3 H₂O", "highest_filled_eV": -8.871, "imaginary_modes_counted_as_real_per_cm": ["54i"]}}, "mechanism": "oxidation in several steps", "lowest_path_found": [{"point": "the reactants' complex", "molecules": "Ge₂H₄F₂ + HO₂⁻ + 3 H₂O", "free_energy_at_25_C_kJ_per_mol": {"ωB97M-V": 31.9, "PBE0-D3(BJ)": 38.5, "r²SCAN-D4": 31.2, "LC-ωPBE-D3(BJ)": 37.9, "ωB97M-V in C-PCM": 18.7}, "energy_without_thermal_terms_by_ωB97M-V_kJ_per_mol": -32.4, "centre": "Ge2", "centre's_charge": 1.11, "centre's_neighbours": [{"atoms": "Ge2–H5", "group": "H, which leaves", "length_ang": 1.527, "bond_order": 0.91, "charge": -0.09}, {"atoms": "Ge2–F1", "group": "F", "length_ang": 1.814, "bond_order": 0.57, "charge": -0.61, "hydrogen_bonds_accepted": 0, "angle_from_the_leaving_atom": 104}, {"atoms": "Ge2–F3", "group": "F", "length_ang": 1.826, "bond_order": 0.56, "charge": -0.62, "hydrogen_bonds_accepted": 0, "angle_from_the_leaving_atom": 102}, {"atoms": "Ge2–Ge4", "group": "GeH₃", "length_ang": 2.429, "bond_order": 0.94, "charge": 0.29, "angle_from_the_leaving_atom": 135}]}, {"point": "held point 1", "what": "No lower saddle was found for this part, in which Ge2–O6 forms. In its place this is the structure relaxed with Ge2–O6 held apart, from which DFT falls to the bonded side when it's let go.", "force_left_on_that_bond_eV_per_ang": 0.08, "free_energy_at_25_C_kJ_per_mol": {"ωB97M-V": 32.7, "PBE0-D3(BJ)": 34.5, "r²SCAN-D4": 31.4, "LC-ωPBE-D3(BJ)": 35.3, "ωB97M-V in C-PCM": 35.2}, "energy_without_thermal_terms_by_ωB97M-V_kJ_per_mol": -27.4, "centre": "Ge2", "centre's_charge": 1.14, "centre's_neighbours": [{"atoms": "Ge2–H5", "group": "H, which leaves", "length_ang": 1.534, "bond_order": 0.91, "charge": -0.08}, {"atoms": "Ge2–F1", "group": "F", "length_ang": 1.805, "bond_order": 0.59, "charge": -0.58, "hydrogen_bonds_accepted": 1, "angle_from_the_leaving_atom": 104}, {"atoms": "Ge2–F3", "group": "F", "length_ang": 1.798, "bond_order": 0.61, "charge": -0.59, "hydrogen_bonds_accepted": 0, "angle_from_the_leaving_atom": 104}, {"atoms": "Ge2–Ge4", "group": "GeH₃", "length_ang": 2.442, "bond_order": 0.94, "charge": 0.3, "angle_from_the_leaving_atom": 131}, {"atoms": "Ge2–O6", "group": "O(O)", "length_ang": 3.457, "bond_order": 0, "charge": -0.55, "hydrogen_bonds_accepted": 3, "angle_from_the_leaving_atom": 66}]}, {"point": "intermediate 1", "what": "an adduct", "molecules": "Ge₂H₅O₂F₂⁻ + 3 H₂O", "free_energy_at_25_C_kJ_per_mol": {"ωB97M-V": -15.9, "PBE0-D3(BJ)": -10.0, "r²SCAN-D4": -20.2, "LC-ωPBE-D3(BJ)": -8.8, "ωB97M-V in C-PCM": -27.8}, "energy_without_thermal_terms_by_ωB97M-V_kJ_per_mol": -94.0, "centre": "Ge2", "centre's_charge": 1.06, "centre's_neighbours": [{"atoms": "Ge2–H5", "group": "H, which leaves", "length_ang": 1.533, "bond_order": 0.91, "charge": -0.1}, {"atoms": "Ge2–F1", "group": "F", "length_ang": 2.018, "bond_order": 0.35, "charge": -0.64, "hydrogen_bonds_accepted": 2, "angle_from_the_leaving_atom": 88}, {"atoms": "Ge2–F3", "group": "F", "length_ang": 1.918, "bond_order": 0.44, "charge": -0.64, "hydrogen_bonds_accepted": 1, "angle_from_the_leaving_atom": 91}, {"atoms": "Ge2–Ge4", "group": "GeH₃", "length_ang": 2.43, "bond_order": 0.94, "charge": 0.28, "angle_from_the_leaving_atom": 131}, {"atoms": "Ge2–O7", "group": "O(O)", "length_ang": 1.891, "bond_order": 0.63, "charge": -0.49, "hydrogen_bonds_accepted": 1, "angle_from_the_leaving_atom": 113}]}, {"point": "saddle 1", "what": "Between the two ends of its descents, H5–O10 forms, Ge2–H5 breaks, O6–O7 breaks and H20 moves from O10 to O6.", "unstable_mode_per_cm": "846i", "that_mode_mostly_changes": ["H5–O10", "O6–O7", "Ge2–H5"], "free_energy_at_25_C_kJ_per_mol": {"ωB97M-V": 99.2, "PBE0-D3(BJ)": 83.1, "r²SCAN-D4": 45.0, "LC-ωPBE-D3(BJ)": 126.1, "ωB97M-V in C-PCM": 86.1}, "energy_without_thermal_terms_by_ωB97M-V_kJ_per_mol": 33.9, "centre": "Ge2", "centre's_charge": 1.22, "centre's_neighbours": [{"atoms": "Ge2–H5", "group": "H, which leaves", "length_ang": 1.672, "bond_order": 0.54, "charge": -0.05}, {"atoms": "Ge2–F1", "group": "F", "length_ang": 1.859, "bond_order": 0.5, "charge": -0.59, "hydrogen_bonds_accepted": 2, "angle_from_the_leaving_atom": 143}, {"atoms": "Ge2–F3", "group": "F", "length_ang": 1.826, "bond_order": 0.55, "charge": -0.62, "hydrogen_bonds_accepted": 0, "angle_from_the_leaving_atom": 92}, {"atoms": "Ge2–Ge4", "group": "GeH₃", "length_ang": 2.444, "bond_order": 0.91, "charge": 0.26, "angle_from_the_leaving_atom": 113}, {"atoms": "Ge2–O7", "group": "O(O)", "length_ang": 1.857, "bond_order": 0.67, "charge": -0.56, "hydrogen_bonds_accepted": 0, "angle_from_the_leaving_atom": 54}], "other_changing_bonds": [{"atoms": "H5–O10", "length_ang": 4.671, "bond_order": 0}, {"atoms": "O6–O7", "length_ang": 1.763, "bond_order": 0.63}]}, {"point": "the products' complex", "molecules": "Ge₂H₅O₂F₂⁻ + 3 H₂O", "free_energy_at_25_C_kJ_per_mol": {"ωB97M-V": -415.6, "PBE0-D3(BJ)": -406.1, "r²SCAN-D4": -416.2, "LC-ωPBE-D3(BJ)": -411.6, "ωB97M-V in C-PCM": -429.6}, "energy_without_thermal_terms_by_ωB97M-V_kJ_per_mol": -500.8, "centre": "Ge2", "centre's_charge": 1.4, "centre's_neighbours": [{"atoms": "Ge2–H5", "group": "H(O), which leaves", "length_ang": 2.331, "bond_order": 0, "charge": 0.4}, {"atoms": "Ge2–F1", "group": "F", "length_ang": 1.891, "bond_order": 0.46, "charge": -0.67, "hydrogen_bonds_accepted": 0}, {"atoms": "Ge2–F3", "group": "F", "length_ang": 1.955, "bond_order": 0.39, "charge": -0.64, "hydrogen_bonds_accepted": 1}, {"atoms": "Ge2–Ge4", "group": "GeH₃", "length_ang": 2.433, "bond_order": 0.9, "charge": 0.25}, {"atoms": "Ge2–O6", "group": "OH", "length_ang": 1.825, "bond_order": 0.7, "charge": -0.85, "hydrogen_bonds_accepted": 1}, {"atoms": "Ge2–O8", "group": "OH", "length_ang": 1.827, "bond_order": 0.7, "charge": -0.85, "hydrogen_bonds_accepted": 1}]}], "barrier": {"at_25_C_kJ_per_mol": {"ωB97M-V": 124.8, "PBE0-D3(BJ)": 103.7, "r²SCAN-D4": 73.4, "LC-ωPBE-D3(BJ)": 147.1, "ωB97M-V in C-PCM": 127.4}, "range_over_the_methods_kJ_per_mol": 73.7, "that_range_as_percent_of_ωB97M-V's_barrier": 59, "by_ωB97M-V_it_runs": "from intermediate 2, a side well that is reached more easily than that top, to saddle 1", "its_parts_by_ωB97M-V_kJ_per_mol": {"energy_in_a_vacuum": 153.4, "the_continuum": -12.1, "zero_point_energy": -14.3, "thermal_enthalpy": 1.8, "minus_T_times_entropy": -3.9}, "the_same_rise_by_the_structures'_B3LYP-D4_kJ_per_mol": 100.3}, "rates": [{"celsius": 25, "barrier_by_ωB97M-V_kJ_per_mol": 124.8, "log10_of_the_rate_per_second_with_1_mol_per_L_of_etchant": {"ωB97M-V": -9.1, "PBE0-D3(BJ)": -5.4, "r²SCAN-D4": -0.1, "LC-ωPBE-D3(BJ)": -13.0, "ωB97M-V in C-PCM": -9.5}, "log10_of_the_dilute_rate_constant_from_the_separate_reactants_by_ωB97M-V_L_per_mol_s": -4.6}, {"celsius": 80, "barrier_by_ωB97M-V_kJ_per_mol": 124.2, "log10_of_the_rate_per_second_with_1_mol_per_L_of_etchant": {"ωB97M-V": -5.5, "PBE0-D3(BJ)": -2.4, "r²SCAN-D4": 2.1, "LC-ωPBE-D3(BJ)": -8.8, "ωB97M-V in C-PCM": -5.9}}], "another_path": {"mechanism": "oxidation in several steps", "points": ["the reactants' complex", {"point": "saddle 2", "what": "Between the two ends of its descents, Ge2–O8 forms, H15 moves from O9 to O7 and H17 moves from O8 to O9.", "unstable_mode_per_cm": "415i", "that_mode_mostly_changes": ["O9–H15", "O7–H15", "O9–H17"], "free_energy_at_25_C_kJ_per_mol": {"ωB97M-V": 36.3, "PBE0-D3(BJ)": 34.9, "r²SCAN-D4": 25.9, "LC-ωPBE-D3(BJ)": 36.7, "ωB97M-V in C-PCM": 18.0}, "energy_without_thermal_terms_by_ωB97M-V_kJ_per_mol": -18.8, "centre": "Ge2", "centre's_charge": 1.12, "centre's_neighbours": [{"atoms": "Ge2–H5", "group": "H, which leaves", "length_ang": 1.531, "bond_order": 0.9, "charge": -0.11}, {"atoms": "Ge2–F1", "group": "F", "length_ang": 1.888, "bond_order": 0.47, "charge": -0.67, "hydrogen_bonds_accepted": 0, "angle_from_the_leaving_atom": 94}, {"atoms": "Ge2–F3", "group": "F", "length_ang": 1.811, "bond_order": 0.57, "charge": -0.61, "hydrogen_bonds_accepted": 0, "angle_from_the_leaving_atom": 109}, {"atoms": "Ge2–Ge4", "group": "GeH₃", "length_ang": 2.431, "bond_order": 0.94, "charge": 0.28, "angle_from_the_leaving_atom": 136}, {"atoms": "Ge2–O8", "group": "OH₂", "length_ang": 2.185, "bond_order": 0.31, "charge": -0.78, "hydrogen_bonds_accepted": 0, "angle_from_the_leaving_atom": 87}], "other_changing_bonds": [{"atoms": "O7–H15", "length_ang": 1.141, "bond_order": 0.5}, {"atoms": "O8–H17", "length_ang": 1.084, "bond_order": 0.57}, {"atoms": "O9–H15", "length_ang": 1.296, "bond_order": 0.36}, {"atoms": "O9–H17", "length_ang": 1.393, "bond_order": 0.29}]}, {"point": "intermediate 2", "what": "an adduct", "molecules": "Ge₂H₅OF₂⁻ + H₂O₂ + 2 H₂O", "free_energy_at_25_C_kJ_per_mol": {"ωB97M-V": -25.6, "PBE0-D3(BJ)": -20.7, "r²SCAN-D4": -28.4, "LC-ωPBE-D3(BJ)": -21.0, "ωB97M-V in C-PCM": -41.3}, "energy_without_thermal_terms_by_ωB97M-V_kJ_per_mol": -107.4, "centre": "Ge2", "centre's_charge": 1.09, "centre's_neighbours": [{"atoms": "Ge2–H5", "group": "H, which leaves", "length_ang": 1.535, "bond_order": 0.89, "charge": -0.12}, {"atoms": "Ge2–F1", "group": "F", "length_ang": 1.978, "bond_order": 0.38, "charge": -0.67, "hydrogen_bonds_accepted": 1, "angle_from_the_leaving_atom": 89}, {"atoms": "Ge2–F3", "group": "F", "length_ang": 1.954, "bond_order": 0.4, "charge": -0.65, "hydrogen_bonds_accepted": 1, "angle_from_the_leaving_atom": 89}, {"atoms": "Ge2–Ge4", "group": "GeH₃", "length_ang": 2.431, "bond_order": 0.94, "charge": 0.26, "angle_from_the_leaving_atom": 128}, {"atoms": "Ge2–O10", "group": "OH", "length_ang": 1.843, "bond_order": 0.68, "charge": -0.84, "hydrogen_bonds_accepted": 1, "angle_from_the_leaving_atom": 116}]}, {"point": "saddle 3", "what": "Between the two ends of its descents, H5–O6 forms, Ge2–H5 breaks and O6–O7 breaks.", "unstable_mode_per_cm": "878i", "that_mode_mostly_changes": ["H5–O6", "Ge2–H5"], "free_energy_at_25_C_kJ_per_mol": {"ωB97M-V": 118.8, "PBE0-D3(BJ)": 85.8, "r²SCAN-D4": 38.0, "LC-ωPBE-D3(BJ)": 145.2, "ωB97M-V in C-PCM": 105.0}, "energy_without_thermal_terms_by_ωB97M-V_kJ_per_mol": 53.3, "centre": "Ge2", "centre's_charge": 1.15, "centre's_neighbours": [{"atoms": "Ge2–H5", "group": "H, which leaves", "length_ang": 1.671, "bond_order": 0.55, "charge": 0.01}, {"atoms": "Ge2–F1", "group": "F", "length_ang": 1.926, "bond_order": 0.43, "charge": -0.68, "hydrogen_bonds_accepted": 0, "angle_from_the_leaving_atom": 86}, {"atoms": "Ge2–F3", "group": "F", "length_ang": 1.945, "bond_order": 0.41, "charge": -0.65, "hydrogen_bonds_accepted": 1, "angle_from_the_leaving_atom": 88}, {"atoms": "Ge2–Ge4", "group": "GeH₃", "length_ang": 2.447, "bond_order": 0.91, "charge": 0.27, "angle_from_the_leaving_atom": 124}, {"atoms": "Ge2–O10", "group": "OH", "length_ang": 1.829, "bond_order": 0.71, "charge": -0.84, "hydrogen_bonds_accepted": 1, "angle_from_the_leaving_atom": 115}], "other_changing_bonds": [{"atoms": "H5–O6", "length_ang": 1.323, "bond_order": 0.33}, {"atoms": "O6–O7", "length_ang": 1.803, "bond_order": 0.61}]}, "the products' complex"], "barrier_at_25_C_kJ_per_mol": {"ωB97M-V": 144.4, "PBE0-D3(BJ)": 106.5, "r²SCAN-D4": 66.4, "LC-ωPBE-D3(BJ)": 166.2, "ωB97M-V in C-PCM": 146.3}}, "net_reaction": {"about": "That bond's reaction with the neutral reagent, between separate molecules in the continuum with no explicit water, each at 1 mol/L but for water, which is pure. The path's own products may differ from these, as by taking up water. Against eight measured equilibria, ωB97M-V's net reactions are 28 kJ/mol (109%) too favourable for the four in which HF replaces a borate's OH, and 6 (47%) off on average for the rest.", "smiles": "OO + [F][GeH]([F])[GeH3] >> O + [OH][Ge]([F])([F])[GeH3]", "free_energy_at_25_C_kJ_per_mol": {"ωB97M-V": -386.0, "PBE0-D3(BJ)": -381.1, "r²SCAN-D4": -384.9, "LC-ωPBE-D3(BJ)": -386.0, "CCSD(T)": -397.1, "ωB97M-V in C-PCM": -380.3}, "energy_without_thermal_terms_by_ωB97M-V_kJ_per_mol": -400.5}, "other_saddles_or_held_points": {"about": "These are the structures' own B3LYP-D4 energies, with no thermal terms, above the reactants' complex. None is on the paths above.", "list": [{"between": ["the reactants' complex", "an adduct"], "is_a_saddle": true, "energy_kJ_per_mol": 49.1, "changing_bonds_ang": ["Ge–O 2.69", "Ge–O 2.39"]}, {"between": ["the products' complex", "an adduct"], "is_a_saddle": true, "energy_kJ_per_mol": 57.0, "changing_bonds_ang": ["Ge–H 1.67", "H–O 1.66", "O–O 1.75"]}]}, "starts_in_the_search": 7342, "series": ["Ge–H, with F or GeH₃ on the centre, in which what changes is the number of GeH₃ groups on the centre", "Ge(GeH₃)–H, with H or F on the centre, in which what changes is the number of F groups on the centre", "Ge(GeH₃)F₂–H with each etchant"], "structures_ang": {"the separate cluster": ["F 1.686 1.665 -0.081", "Ge -0.024 1.128 0.013", "F -0.552 1.630 -1.627", "Ge -0.096 -1.309 0.166", "H -0.685 2.150 0.949", "H 0.650 -1.853 -1.060", "H 0.596 -1.698 1.478", "H -1.575 -1.714 0.162"], "the reactants' complex": ["F 0.732 -0.289 3.153", "Ge 1.261 0.154 1.476", "F 2.780 0.992 2.046", "Ge -0.175 1.927 0.641", "H 1.821 -1.145 0.902", "O -1.240 -1.617 -0.291", "O -0.944 -1.157 1.064", "O 2.412 0.714 -1.099", "O 0.614 -1.094 -2.011", "O -3.339 -0.202 -0.936", "H -0.743 1.510 -0.719", "H -1.303 2.140 1.664", "H 0.677 3.200 0.508", "H -0.856 -1.985 1.566", "H 2.191 1.570 -1.493", "H 1.761 0.074 -1.489", "H -0.080 -1.290 -1.284", "H 1.060 -1.939 -2.169", "H -2.534 -0.764 -0.682", "H -4.096 -0.798 -0.848"], "held point 1": ["F -0.838 -2.824 -0.043", "Ge 0.742 -2.084 -0.508", "F 1.531 -3.571 -1.141", "Ge 0.377 -0.585 -2.401", "H 1.446 -1.846 0.833", "O -0.219 0.823 1.098", "O 0.097 0.442 2.475", "O -2.461 -0.470 0.583", "O -1.073 3.306 1.304", "O 2.191 1.253 0.118", "H -0.421 -1.400 -3.430", "H 1.762 -0.206 -2.939", "H -0.404 0.636 -1.912", "H 0.477 -0.447 2.369", "H -1.607 0.028 0.775", "H -2.157 -1.366 0.364", "H -2.012 3.246 1.528", "H -0.762 2.349 1.241", "H 1.255 1.097 0.456", "H 2.075 1.618 -0.771"], "intermediate 1": ["F -1.024 1.428 0.944", "Ge 0.750 0.620 0.423", "F 2.214 -0.400 -0.280", "Ge 1.791 2.815 0.401", "H 0.554 -0.393 1.558", "O -1.177 1.043 -1.577", "O -0.124 0.130 -1.180", "O -2.670 -0.760 1.397", "O -1.309 -2.252 -0.638", "O 1.441 -3.050 -0.385", "H 1.073 3.670 -0.657", "H 3.284 2.691 0.051", "H 1.625 3.462 1.786", "H -0.931 -1.393 -0.953", "H -2.129 0.052 1.310", "H -1.517 1.349 -0.703", "H -1.827 -2.597 -1.381", "H -2.291 -1.359 0.720", "H 1.791 -2.135 -0.355", "H 0.475 -2.921 -0.480"], "saddle 1": ["F -0.975 1.309 -0.002", "Ge -0.095 0.737 1.533", "F -0.993 2.026 2.464", "Ge 2.206 1.416 1.067", "H -0.207 -0.349 2.800", "O -1.169 -1.787 -0.110", "O -0.707 -1.012 1.404", "O -3.259 -0.182 -0.770", "O 0.587 0.887 -2.294", "O 1.144 -1.719 -1.456", "H 2.179 2.709 0.238", "H 2.892 1.651 2.422", "H 2.898 0.280 0.303", "H -2.578 -0.866 -0.547", "H -1.372 -2.654 0.279", "H -2.771 0.637 -0.585", "H 0.842 -0.038 -2.071", "H 0.005 1.140 -1.553", "H 1.086 -2.370 -2.170", "H 0.288 -1.813 -0.952"], "the products' complex": ["F 2.221 0.816 -1.288", "Ge 1.103 0.382 0.175", "F -0.223 -0.110 1.524", "Ge 2.725 0.835 1.931", "H 0.322 -1.809 0.019", "O 0.865 -1.266 -0.573", "O -2.516 0.560 -1.282", "O -0.107 1.625 -0.400", "O -0.841 -1.137 -2.810", "O -2.635 -1.111 0.976", "H 4.082 1.236 1.329", "H 2.884 -0.434 2.787", "H 2.182 1.978 2.806", "H -2.707 -0.063 -0.545", "H -1.694 1.012 -0.977", "H 0.280 2.106 -1.150", "H -0.173 -1.226 -2.095", "H -1.521 -0.563 -2.394", "H -2.512 -2.045 0.751", "H -1.734 -0.786 1.216"], "saddle 2": ["F 1.300 1.703 2.871", "Ge 0.895 1.719 1.028", "F 2.018 3.120 0.793", "Ge 1.898 -0.443 0.553", "H -0.522 2.258 1.236", "O -1.349 -0.534 1.110", "O -2.003 -1.035 -0.082", "O 0.564 1.954 -1.119", "O -1.194 0.388 -1.886", "O -0.840 -3.463 -0.438", "H 3.407 -0.213 0.335", "H 1.287 -1.062 -0.711", "H 1.697 -1.370 1.762", "H -1.984 0.122 1.445", "H -1.608 -0.370 -0.920", "H 0.261 2.850 -1.335", "H -0.205 1.277 -1.471", "H -0.790 -0.201 -2.539", "H -1.548 -4.115 -0.329", "H -1.284 -2.585 -0.304"], "intermediate 2": ["F -0.056 1.707 -1.583", "Ge -0.432 0.894 0.182", "F -0.614 -0.098 1.855", "Ge -1.074 3.049 1.108", "H -1.332 -0.139 -0.509", "O 0.826 -2.502 -0.923", "O 1.986 -2.081 -0.174", "O -0.892 -2.644 1.136", "O 0.535 -0.569 -3.020", "O 1.360 0.470 0.254", "H 0.084 4.043 0.896", "H -1.389 2.944 2.611", "H -2.318 3.573 0.364", "H 1.789 -1.113 -0.003", "H -0.541 -3.223 1.829", "H -0.804 -1.726 1.495", "H 0.589 -1.214 -2.285", "H 0.139 -2.612 -0.205", "H 1.813 0.960 -0.451", "H 0.331 0.283 -2.578"], "saddle 3": ["F 0.415 1.864 -1.753", "Ge -0.318 1.089 -0.150", "F -0.874 0.081 1.418", "Ge -2.034 2.818 0.084", "H -0.505 -0.312 -1.040", "O -0.370 -1.537 -1.523", "O -0.269 -3.184 -2.248", "O 0.232 -2.345 0.992", "O 2.699 -1.078 1.054", "O 1.315 1.269 0.655", "H -1.349 4.189 -0.066", "H -2.719 2.706 1.456", "H -3.065 2.626 -1.041", "H -1.198 -3.208 -2.534", "H 1.171 -2.052 1.055", "H -0.257 -1.559 1.323", "H 2.242 -0.207 0.949", "H -0.127 -1.922 -0.629", "H 1.884 1.800 0.073", "H 3.124 -1.037 1.924"]}, "run_times": ["search by a learned potential (OrbMol-v2) plus a model of solvation, 2 runs (12 to 20 atoms): 329 to 978 s each on 16 vCPUs (AMD EPYC, Intel Xeon).", "convergence of saddles, with the descents to their ends, by B3LYP-D4 in C-PCM water, in PySCF, 6 runs (20 atoms): 294 to 963 s each on 8 vCPUs (AMD EPYC).", "relaxation of the lowest candidates by B3LYP-D4 in C-PCM water, in PySCF, 4 runs (20 atoms): 267 to 435 s each on 8 vCPUs (AMD EPYC).", "vibrations by B3LYP-D4 in C-PCM water, in PySCF, 8 runs (20 atoms): 334 to 842 s each on 16 vCPUs (AMD EPYC, Intel Xeon).", "def2-TZVPD single points in PySCF, in four functionals in SMD water, and in ωB97M-V also in C-PCM and a vacuum, 15 runs (3 to 20 atoms): 18 to 801 s each on 4 vCPUs (AMD EPYC, Intel Xeon).", "search by a learned potential (OrbMol-v2) plus a model of solvation, 4 runs (3 to 9 atoms): 10 to 168 s each on 4 vCPUs (AMD EPYC).", "relaxation of the lowest candidates by B3LYP-D4 in C-PCM water, in PySCF, 5 runs (3 to 12 atoms): 17 to 259 s each on 4 vCPUs (AMD EPYC).", "vibrations by B3LYP-D4 in C-PCM water, in PySCF, 5 runs (3 to 12 atoms): 7 to 174 s each on 4 vCPUs (AMD EPYC)."]}